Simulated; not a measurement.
{"formula": "(ClO2)GeF5", "space_group": "C222_1", "property": "second-order optical susceptibility", "method": {"name": "r²SCAN perturbation theory to third order, for the electrons at low frequency with the ions held, on the structure from r²SCAN+rVV10", "program": "The DFT code, with our own scripts for the figures over directions", "known_error": "In our tests on 17 crystals with gaps over 1.5 eV in r²SCAN, a main entry was typically 15% from the one measured with infrared light and at worst 3 times it, in NaNO₂, and small entries were far rougher."}, "notes": ["The response has local fields but no excitons, and keeps r²SCAN's own gap, which is about 2.5 eV on its k-mesh, though a mesh can miss the band edges.", "d is half of χ⁽²⁾, in Voigt's notation with x, y and z along a, b and c. Symmetry, and Kleinman's at low frequency, gives the entries that aren't listed, and all change sign in the inverted crystal.", "A powder's d is Kurtz and Perry's root mean square over orientations, which ignores phase matching. The largest d is a size, without its sign.", "Miller's ratio is the powder's d over the cube of the mean linear susceptibility.", "The remaining notes are on the crystal's structure and ground state.", "The gap of a halide in r²SCAN+rVV10 is typically 25 to 35% too narrow, by our tests."], "caution": "Some of these results are doubtful; see the notes after them.", "values": {"powder_d_pm_per_V": 2.67, "largest_d_with_pump_and_harmonic_polarised_alike_pm_per_V": 3.64, "light_polarised_for_that_d": "at θ = 55° from z and φ = 45° from x", "d_pm_per_V": {"d14": 3.16}, "refractive_indices_for_light_polarised": {"along a": 1.642, "along b": 1.476, "along c": 1.59}, "miller_ratio_pm_per_V": 0.844}, "structure": {"cell": {"a": 7.408, "b": 14.515, "c": 8.811}, "sites": [["Ge", "8c", 0.1153, 0.1155, 0.433], ["Cl", "4b", 0, 0.3879, 0.25], ["Cl", "4b", 0, 0.725, 0.25], ["O", "8c", 0.0693, 0.3244, 0.6249], ["O", "8c", 0.0928, 0.4369, 0.3643], ["F", "4a", 0.9755, 0, 0], ["F", "4b", 0, 0.0805, 0.25], ["F", "8c", 0.087, 0.1622, 0.0026], ["F", "8c", 0.1844, 0.2213, 0.3472], ["F", "8c", 0.1952, 0.4429, 0.8667], ["F", "8c", 0.2211, 0.1394, 0.6131]], "relaxed_in": "r²SCAN+rVV10", "starting_structure": "a calculated one from the Materials Project"}, "ground_state": {"method": "r²SCAN+rVV10", "program": "dft", "energy_above_hull_meV_per_atom": 0, "magnetic_order": "none"}, "notes_on_the_results": {"notes": ["A polar vibration, at 16i cm⁻¹, is too near zero to tell whether the crystal would distort."]}, "run_times": {"this_property": ["r²SCAN DFPT Raman tensors and χ⁽²⁾ with their ground state (36 atoms, 3×3×3 k-mesh, further k-points of its own for the field's response): 4.8 min on 16 vCPUs (Intel Xeon)."]}}